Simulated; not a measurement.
{"formula": "CuSc2B4O10", "space_group": "P2_1/c", "property": "band gap and magnetic moments under pressure", "method": {"name": "r²SCAN, from cells of slightly less and more volume with the shape and atoms relaxed, at 0 K", "program": "dft", "known_error": "In our tests of r²SCAN on nine mostly stiff crystals without moments, the gap's dE/d ln V was on average 1.0 eV from the measured one and its dE/dP 7 meV per GPa, though a soft crystal's error per GPa can be many times that, and those tests say nothing of a magnet's slopes."}, "notes": ["The remaining notes are on the crystal's structure and ground state.", "r²SCAN can choose the wrong magnetic order, or give one to a crystal that really has none."], "caution": "The crystal's structure or ground state is in some doubt; see the notes after the results.", "structure": {"cell": {"a": 4.453, "b": 7.018, "c": 9.124, "beta": 90.74}, "sites": [["Cu", "2a", 0, 0, 0], ["Sc", "4e", 0.0052, 0.0937, 0.6604], ["B", "4e", 0.4637, 0.2263, 0.4249], ["B", "4e", 0.47, 0.5962, 0.3307], ["O", "4e", 0.208, 0.0895, 0.1719], ["O", "4e", 0.2209, 0.105, 0.4642], ["O", "4e", 0.3206, 0.0933, 0.8611], ["O", "4e", 0.3348, 0.6542, 0.1895], ["O", "4e", 0.3542, 0.7282, 0.4427]], "relaxed_in": "r²SCAN", "starting_structure": "a calculated one from the Open Quantum Materials Database"}, "values": {"gap_slope_with_pressure_meV_per_GPa": -9.4, "gap_slope_with_log_volume_eV": 1.87, "least_direct_gap_slope_with_log_volume_eV": 1.82, "log_moment_slope_with_log_volume": 0.07, "hydrostatic_bulk_modulus_GPa": 200}, "ground_state": {"method": "r²SCAN", "program": "dft", "energy_above_hull_meV_per_atom": 11, "band_gap_eV": 1.59, "magnetic_order": "antiferromagnetic", "kind_of_order_is_decided_in_this_method": false}, "notes_on_the_results": {"notes": ["With 2% less and more volume (steps of 0.02 in ln V), and the shape and atoms relaxed, in the same magnetic order, the pressure changes by +4.19 and −3.82 GPa, which is a bulk modulus of 200 GPa. Each 1% of volume changes a by 0.39%, b by 0.36% and c by 0.25%, and the angles too.", "The r²SCAN gap changes by −40 meV when squeezed and by +35 meV when stretched, so dE/d ln V is 1.87 eV and dE/dP is −9.4 meV per GPa.", "The least direct gap changes by −39 meV when squeezed and by +34 meV when stretched, so its dE/d ln V is 1.82 eV and its dE/dP is −9.1 meV per GPa.", "The integral of the spin density's size, which is 0.06 μB per atom, changes by −0.16% when squeezed and by +0.14% when stretched, so d ln m/d ln V is 0.07.", "The remaining notes are on the crystal's structure and ground state.", "The magnetic order is undecided, since the lowest states are too close to rank with confidence.", "The gap depends on the order: in r²SCAN and on the same k-points, another state, with a net moment of 1.0 μB per formula unit, has a gap that is 0.08 eV narrower.", "Without a U, the gap in r²SCAN of a compound with moments on an open d shell can be several times too narrow."]}, "run_times": {"this_property": ["r²SCAN relaxation in a fixed cell, 7 runs (34 atoms, 144 k-points, spin-polarised): from 62 s (4 steps) to 2.1 min (5 steps) on 16 vCPUs (AMD EPYC), summing to 11 min.", "r²SCAN single point with band energies, 3 runs (34 atoms, 144 k-points, spin-polarised): from 32 s to 59 s (both of those: bands at 89 k-points) on 16 vCPUs (AMD EPYC), summing to 2.2 min.", "Together these used 3.6 vCPU-hours."]}}